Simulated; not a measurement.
{"formula": "AgInSnSe4", "space_group": "Imma", "property": "phonon spectrum", "method": {"name": "harmonic phonons by finite displacements in r²SCAN+rVV10", "program": "The DFT code for the forces and phonopy 4.13 for the interpolation, with our own scripts for the force constants and sums", "known_error": "In our tests of r²SCAN on insulators without moments, the highest optical frequency at Γ, without any longitudinal shift, was typically 1.3% from the measured one (91 crystals) and the entropy at 298 K 1.2% (62), with nine in ten within about 6 and 4%, but one soft polar mode was 30% too low."}, "notes": ["The force constants are from frozen waves at 5 distinct wavevectors, on a superlattice that is at least 15 Å across. The softest waves were calculated again with more k-points.", "The band gap in r²SCAN+rVV10 is too small for Born charges, so the LO–TO splitting is left out near Γ, and the top of each band of modes may be too low. So may the highest frequency, and any gap between the bands may be too wide or not be real.", "The sums over the modes are given whether or not the crystal survives to each temperature, and leave out anharmonicity and thermal expansion.", "An instability between the calculated wavevectors could be missed, as could a weak one to a uniform strain.", "The Debye temperature is that of a Debye spectrum with the same mean frequency, and can lie far from the usual one, which rests on the sound waves.", "Wavevectors q are in the reciprocal axes of the conventional cell.", "The values leave out spin–orbit coupling.", "The remaining notes are on the crystal's structure and ground state.", "r²SCAN+rVV10 puts Cu's and Ag's filled d levels too high, so such a compound's gap is typically 0.6 to 1.1 eV too narrow, and can close."], "caution": "Some of these results are doubtful; see the notes after them.", "structure": {"cell": {"a": 7.981, "b": 8.007, "c": 11.278}, "sites": [["Ag", "4e", 0, 0.25, 0.6331], ["In", "4c", 0.25, 0.25, 0.25], ["Sn", "4a", 0, 0, 0], ["Se", "8h", 0, 0.0168, 0.2386], ["Se", "8i", 0.2349, 0.25, 0.004]], "relaxed_in": "r²SCAN+rVV10", "starting_structure": "a calculated one from the Alexandria database"}, "values": {"has_imaginary_modes": false, "highest_frequency_cm-1": 232, "optical_frequencies_at_gamma_cm-1": [42, 44, 45, 49, 54, 59, 65, 70, 70, 71, 75, 106, 107, 108, 123, 123, 129, 138, 143, 150, 151, 151, 153, 153, 153, 154, 163, 166, 170, 178, 184, 186, 189, 195, 213, 216, 217, 222, 227], "frequencies_at_zone_boundary_cm-1": {"q = (0, 1/2, 1/2)": [24, 26, 39, 40, 43, 58, 62, 62, 64, 67, 74, 85, 96, 100, 105, 118, 119, 121, 121, 122, 137, 141, 141, 146, 146, 151, 154, 160, 161, 163, 174, 176, 177, 179, 188, 194, 198, 201, 204, 219, 220, 231], "q = (1/2, 0, 1/2)": [25, 26, 40, 42, 43, 58, 60, 63, 64, 65, 68, 90, 94, 100, 106, 118, 119, 121, 121, 122, 141, 143, 143, 146, 148, 150, 153, 155, 159, 160, 170, 171, 174, 185, 189, 193, 198, 203, 212, 217, 220, 232], "q = (0, 0, 1)": [27, 39, 41, 44, 59, 63, 65, 65, 67, 70, 80, 85, 93, 97, 97, 112, 113, 119, 125, 128, 132, 143, 144, 146, 154, 155, 155, 158, 161, 163, 165, 172, 175, 188, 191, 198, 202, 205, 206, 207, 217, 221], "q = (1/2, 1/2, 0)": [34, 34, 42, 42, 61, 61, 64, 64, 69, 69, 84, 84, 95, 95, 104, 104, 117, 117, 125, 125, 138, 138, 144, 144, 152, 152, 156, 156, 165, 165, 172, 172, 181, 181, 194, 194, 200, 200, 207, 207, 221, 221]}, "dispersion_cm-1": {"(ζ, 0, 0)": {"ζ = 0": [0, 0, 0, 42, 43, 45, 49, 54, 59, 65, 70, 70, 71, 75, 106, 107, 108, 123, 123, 129, 138, 143, 150, 151, 151, 153, 153, 153, 154, 163, 166, 170, 178, 184, 186, 189, 195, 213, 216, 217, 222, 227], "ζ = 1/2*": [17, 35, 39, 42, 51, 57, 58, 61, 63, 65, 76, 79, 81, 99, 110, 117, 120, 121, 124, 125, 135, 140, 143, 145, 148, 153, 153, 156, 161, 162, 167, 173, 173, 182, 190, 192, 199, 206, 210, 218, 223, 223], "ζ = 1": [27, 39, 41, 44, 59, 63, 65, 65, 67, 70, 80, 85, 93, 97, 97, 112, 113, 119, 125, 128, 132, 143, 144, 146, 154, 155, 155, 158, 161, 163, 165, 172, 175, 188, 191, 198, 202, 205, 206, 207, 217, 221]}, "(0, ζ, 0)": {"ζ = 0": [0, 0, 0, 42, 43, 45, 49, 54, 59, 65, 70, 70, 71, 75, 106, 107, 108, 123, 123, 129, 138, 143, 150, 151, 151, 153, 153, 153, 154, 163, 166, 170, 178, 184, 186, 189, 195, 213, 216, 217, 222, 227], "ζ = 1/2*": [13, 37, 40, 43, 46, 57, 58, 62, 62, 67, 79, 83, 88, 92, 110, 111, 122, 124, 125, 128, 129, 136, 140, 141, 147, 156, 157, 159, 160, 166, 172, 174, 179, 180, 190, 194, 195, 199, 208, 217, 223, 223], "ζ = 1": [27, 39, 41, 44, 59, 63, 65, 65, 67, 70, 80, 85, 93, 97, 97, 112, 113, 119, 125, 128, 132, 143, 144, 146, 154, 155, 155, 158, 161, 163, 165, 172, 175, 188, 191, 198, 202, 205, 206, 207, 217, 221]}, "(0, 0, ζ)": {"ζ = 0": [0, 0, 0, 42, 43, 45, 49, 54, 59, 65, 70, 70, 71, 75, 106, 107, 108, 123, 123, 129, 138, 143, 150, 151, 151, 153, 153, 153, 154, 163, 166, 170, 178, 184, 186, 189, 195, 213, 216, 217, 222, 227], "ζ = 1/2*": [26, 31, 39, 45, 51, 52, 60, 61, 64, 65, 69, 73, 82, 83, 110, 112, 120, 121, 126, 131, 137, 137, 142, 148, 149, 154, 156, 159, 161, 161, 166, 173, 175, 183, 187, 194, 197, 210, 212, 218, 219, 225], "ζ = 1": [27, 39, 41, 44, 59, 63, 65, 65, 67, 70, 80, 85, 93, 97, 97, 112, 113, 119, 125, 128, 132, 143, 144, 146, 154, 155, 155, 158, 161, 163, 165, 172, 175, 188, 191, 198, 202, 205, 206, 207, 217, 221]}}, "density_of_states": {"bin_width_cm-1": 20, "percent_of_modes": [1, 5, 9, 12, 7, 7, 12, 14, 12, 9, 9, 3]}, "mean_frequency_cm-1": 129, "mean_frequency_by_element_cm-1": {"Ag": 83, "In": 111, "Sn": 123, "Se": 146}, "debye_temperature_of_the_mean_frequency_K": 247, "widest_gap_cm-1": 0, "zero_point_energy_meV_per_atom": 23.9, "vibrational_free_energy_meV_per_atom": {"50 K": 23, "100 K": 17, "200 K": -9, "298 K": -46, "600 K": -202, "1000 K": -470}, "vibrational_entropy_J_per_K_mol_atoms": {"50 K": 6.5, "100 K": 16.6, "200 K": 31.2, "298 K": 40.6, "600 K": 57.7, "1000 K": 70.4}, "isochoric_heat_capacity_J_per_K_mol_atoms": {"50 K": 10.3, "100 K": 18.5, "200 K": 23.0, "298 K": 24.0, "600 K": 24.7, "1000 K": 24.9}, "isochoric_specific_heat_at_298_K_J_per_g_K": 0.256, "mean_on_site_force_constant_N_per_m": {"Ag": 56, "In": 105, "Sn": 130, "Se": 112}, "rms_displacement_along_one_axis_at_298_K_Å": null, "rms_displacement_along_one_axis_at_0_K_Å": null, "rms_displacement_by_axis_at_298_K_Å": null}, "ground_state": {"method": "r²SCAN+rVV10", "program": "dft", "energy_above_hull_meV_per_atom": 0, "magnetic_order": "none"}, "notes_on_the_results": {"notes": ["With so small a gap the electrons are smeared by 0.15 eV, as a metal's are, which can put some of them across it.", "No mode is imaginary at the wavevectors that were calculated. Between them the interpolation dips to 4i cm⁻¹ in a few modes, which is probably its own error. Calculated directly at q = (0, 1/4, 0), where it gave 4i, the lowest mode is 12 cm⁻¹.", "The zone's boundary is listed only where a wave doubles the cell. The softest mode there has 38% of its kinetic energy on Se, 31% on In and 22% on Ag, and moves the atoms mostly along a. In moves furthest.", "The spectrum has no gap wider than 6 cm⁻¹.", "The displacements are unsettled and may be far off, and the sums at 50 to 200 K are less sure than the rest, since they rest on the longest waves, which the interpolation makes too soft.", "The dispersion's lines are in the reciprocal axes of the conventional cell, and run from Γ up to the wave that doubles the primitive cell. A point with * is interpolated, which is least sure for the lowest branches, and can make a real mode imaginary. Here the interpolation may well make the lowest modes too soft. Without the LO–TO splitting, its longitudinal modes may be too low at ζ = 0, and any interpolated point is less sure."]}, "run_times": {"this_property": ["r²SCAN+rVV10 single point, 102 runs: from 12 s (14 atoms, 144 k-points) to 7.6 min (112 atoms, 18 k-points) on 16 vCPUs, summing to 3.6 h.", "phonopy, phonon spectrum and thermal properties from given force constants (14 atoms): 2 s on 4 vCPUs (Intel Xeon).", "phonopy, phonon density of states from given force constants (14 atoms): 2 s on 4 vCPUs (Intel Xeon).", "phonopy, phonon dispersion from given force constants (14 atoms): 1 s on 4 vCPUs (Intel Xeon).", "Together these used 58 vCPU-hours."]}}